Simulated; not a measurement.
{"formula": "Ba2InO3F", "space_group": "P4/nmm", "property": "spin–orbit splittings at the band edges", "method": {"name": "r²SCAN with spin–orbit coupling", "program": "dft", "known_error": "In our tests on 11 semiconductors with no atom heavier than tellurium, r²SCAN's split-off energies were typically 5% under the measured ones (in Carrier and Wei, arXiv:cond-mat/0403409), while its gaps are usually too narrow, and its spin splittings have had only one test against measurement (Sakano et al., arXiv:1205.3005)."}, "notes": ["The bands, and so the gap, were made self-consistent with spin–orbit coupling, with no atom moved.", "The crystal has an inversion, which with time reversal keeps every level twofold, so no band's spins are split.", "Coordinates of k are in the reciprocal axes of the conventional cell.", "The remaining notes are on the crystal's structure and ground state.", "The gap in r²SCAN is typically 20 to 30% too narrow, by our tests."], "values": {"r²SCAN_gap_without_the_coupling_eV": 2.83, "r²SCAN_gap_with_the_coupling_eV": 2.83, "valence_top_at": "near k = (0.5, 0.5, 0.48)", "conduction_bottom_at": "Γ", "valence_spin_splitting_meV": 0, "valence_spin_splitting_coefficient_α_eV_Å": 0, "conduction_spin_splitting_meV": 0, "conduction_spin_splitting_coefficient_α_eV_Å": 0}, "measured": ["Measured: band gap 4.28 eV (powder, diffuse reflectance)."], "structure": {"origin_choice": 2, "cell": {"a": 4.178, "c": 13.922}, "sites": [["Ba", "2c", 0.25, 0.25, 0.1021], ["Ba", "2c", 0.25, 0.25, 0.3801], ["In", "2c", 0.25, 0.25, 0.7664], ["O", "2c", 0.25, 0.25, 0.918], ["O", "4f", 0.75, 0.25, 0.259], ["F", "2c", 0.25, 0.25, 0.5743]], "relaxed_in": "r²SCAN", "starting_structure": "a calculated one from the Materials Project"}, "ground_state": {"method": "r²SCAN", "program": "dft", "energy_above_hull_meV_per_atom": 0, "magnetic_order": "none"}, "notes_on_the_results": {"notes": ["Without the coupling, neither edge is a threefold level that lies clear of the other bands, so no split-off energy is given."]}, "run_times": {"this_property": ["r²SCAN+SOC single point with band energies (14 atoms, 36 k-points, with a search for the band edges): 2.6 min on 16 vCPUs (Intel Xeon)."]}}